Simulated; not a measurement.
{"title": "A matched pair for the selective deposition of Mo: MoO₂Cl₂, with SiMe₃(NMe₂) as the inhibitor, on H-covered Ru and on HfO₂", "precursor": "MoO₂Cl₂ [dichlorodioxomolybdenum]", "inhibitor": "SiMe₃(NMe₂) [(dimethylamino)trimethylsilane]", "co-reactant": "H₂ [hydrogen]", "series": ["Selective deposition: MoO₂Cl₂ [dichlorodioxomolybdenum], after SiMe₃(NMe₂) [(dimethylamino)trimethylsilane], on two surfaces. The first is each member in turn, and the second is amorphous HfO₂ with 6.7 OH per nm²"], "method": "Plane-wave PAW DFT, on periodic slabs. Learned potentials quenched any glass and proposed the poses and paths, and r²SCAN+rVV10 refined the lowest, so it gives the structures, bond lengths and charges. The other functionals' energies are single points on those structures, with hybrids only where the slab has a gap. A lower pose or path may exist, and only a few sorts of first reaction were searched. On a layer those were up to three sorts at what is left of the surface, and one attack on the inhibitor.", "known_errors": "Such calculations failed our test of whether they predict a measured selectivity. A kinetic rule, which we fixed beforehand, turned their energies into a call of growth on one surface, on the other, or with no selectivity. It was right for 22 of 50 published cases (44%), where always saying “no selectivity” is right for 25. Of the 25 selective cases it got 6 and had 3 backwards, and it called 9 of the other 25 selective. Where all the functionals agreed it was right for 19 of 38. On 24 further cases it got 11, as does that same guess. This tests the slabs, the energies and that rule together, and says nothing of any one energy's accuracy. The simpler comparisons of rates that are given here weren't tested themselves, and neither they nor the methods' agreement should be read as a forecast of whether or where a film grows. Each surface is one small, ideal patch, which is taken to stay as it is. A rate is that of the most reactive site that was found, however scarce, so a face with few such sites can seem as reactive as one with many. Steps, grain boundaries, dirt, later reactions, the precursor's decomposition in the gas and the growth of nuclei are left out, so a ratio of first steps' rates isn't a film's selectivity. This method's transition states missed our check against measurements: r²SCAN+rVV10 put 18 of 19, mostly of small molecules on silicon and metals, lower against the gas than experiments do, and was off by 0.38 eV on average (76% of their mean size, or 3.7 decades in a rate at 250 °C), and rev-vdW-DF2 by 0.30 eV (59%). A second check judged r²SCAN+rVV10's mean errors by pass marks that we fixed beforehand. Its measurements are mostly of small molecules, and its desorptions mostly of weakly bound ones, near 200 K. The 55 free-energy barriers to desorption from metals were 22% off, mostly too high, which passes, but is no better than guessing one value for all (rev-vdW-DF2 was 30% off, mostly too low, and misses). Without Au and Ag r²SCAN+rVV10's error is 32%, which would miss. The 31 on bare oxides and graphite were 18% off, which passes (rev-vdW-DF2 was 29% off, and misses). The 20 prefactors of desorption were 1.5 decades off, mostly too high, which only just passes, but is no better than guessing one value for all. The 16 free-energy barriers to a first reaction on metals were 26% off, mostly too low, which misses (rev-vdW-DF2 was 26% off, mostly too low, and misses). The 14 free-energy barriers to a layer's decomposition on metals were 51% off, mostly too high, which misses, and is no better than guessing one value for all (rev-vdW-DF2 was 50% off, and misses). The worst was four times too high, in a perfect layer that left its fragments no free site, and 3 more layers gave no value. The 10 chances that a precursor reacts at a collision were 4.2 decades off, too high in 8, which misses, and is no better than guessing one value for all (rev-vdW-DF2 was 4.0 decades off, too high in 8, and misses). About half of those references are our estimates from the dose that saturates a face, whereas the calculation is for its best site. The 12 chances that H₂ or CH₄ reacts at a collision with a metal were 1.6 decades off, too high in 12, which passes (rev-vdW-DF2 was 1.0 decades off, too high in 10, and passes). The 43 full layers' densities were 27% off, which misses. On metals the outcome was right for 42 of 43 molecules that react on heating, and 18 of 27 that leave whole, which misses. Another 5 of its slowest cases hadn't ended. No rate was checked for a precursor of Mo, Ru or Hf, on a native oxide, or for any precursor on a layer.", "definitions": "Energies are electronic ones, in eV, with no zero-point term. A binding energy, a top and a reaction energy count from the surface and the molecule apart, and are negative where they lie lower. A reaction's top is its highest saddle, or what stands in for one, and its products may lie higher still. Its barrier is that top above the whole molecule's bound state, as it's given. No barrier was searched between that state and the gas or a path's start, so the desorption barrier is taken as the binding's size. A reaction's values are those of the site where its path was followed, and its product may lie lower at another. A table of the fastest reaction's rates takes each method's own fastest at each temperature. But on a layer each reaction's way in from the gas was followed too, and gives the top where it's the harder step. A layer's loss counts from the intact layer, with any co-reactant apart. It's that of one of the better-held molecules, so a weaker one may go sooner, and the last ones later. A method that has no value for it is given r²SCAN+rVV10's in the fates. Those and the uptakes are a freshly dosed layer's, before any co-reactant. A star marks what is bound to the surface, and ·H a molecule or ligand that has taken up a hydrogen.", "rates": {"about": "Rates are by transition-state theory, from each named method's energies on r²SCAN+rVV10's structures, with a value for each temperature. The spread is the range of the methods' logarithms. rev-vdW-DF2 and optB88-vdW are close kin, so their agreement shows little. Gases are ideal, with their translation, rigid rotation, symmetry number and spin. Calculated vibrations are r²SCAN+rVV10's harmonic ones, of the whole molecule and of the surface's light atoms that it engages. A small imaginary one counts as real, and any under 50 cm⁻¹ is raised to that. Vibrations from the clean face are r²SCAN+rVV10's harmonic ones for the same sort of state without the inhibitor, so they leave out any entropy that crowding takes. Estimated vibrations come from a rule of ours, which turns a gas's rigid motions into soft vibrations and is fitted to calculated ones, so their prefactors are only typical ones. On 919 calculated states, most of them outside that fit, it misses the free energy's thermal part by 12% on average (about 13-fold in a rate at 280 °C), and by far more with bulky ligands, so it's shifted to match a like calculated state where there is one. Every site is taken to cover 0.2 nm², to match the calculated one, to ignore its neighbours and to trap each molecule that strikes it while it's empty. Desorption follows from that by detailed balance. “At once” marks a constant over kT/h, about 10¹³ s⁻¹, where this theory fails and no spread is given. A reaction's rate is how fast an unreacted site is converted for good, if that were its only reaction. A product can fall back until its by-product leaves, or until a further step uses it up, which is assumed to take a second. Only the time that a site spends unreacted is counted, so a rate can exceed that step's. A layer's group that leaves as a molecule counts as lost only once it's in the gas. An H atom that splits off an arriving molecule on a metal is assumed not to return. The rate includes the wait for a molecule, so it can't exceed the collisions, and methods that all reach that limit may still differ on the barrier. Tunnelling, other conformers and a weakly bound molecule's free gliding are left out, so the spread isn't the whole error. These are single steps on an ideal face, and not rates of growth.", "celsius": [250, 400, 550], "pressures_Pa": {"precursor": 10, "inhibitor": 100, "co-reactant": 100}}, "surfaces": {"H-covered Ru": {"is": "Ru(0001), with a full layer of H in fcc hollows", "work_function_eV": {"r²SCAN+rVV10": 5.07}}, "HfO₂": {"is": "amorphous HfO₂ with 6.7 OH per nm²", "note": "This is one patch of 1.2 nm² of one glass, whose sites differ from each other and from other patches'.", "slab's_band_edges_from_the_vacuum_eV": {"r²SCAN+rVV10": {"highest_filled": -5.69, "lowest_empty": -1.4}, "HSE06-D3(BJ)": {"highest_filled": -6.39, "lowest_empty": -1.07}}}}, "precursor_on_the_clean_surfaces": {"H-covered Ru": {"cell": "1.01 nm², 80 atoms before the gas, 3×3 k-points and 540 eV", "doubts": ["A ligand's leaving with one of the face's H wasn't among the sorts that were searched, and its top might be lower."], "whole_molecule": {"held_by": "no bond or hydrogen bond, going by distances", "shortest_distances_Å": {"its O to the face's Ru": 3.35}, "bader_charge_of_the_bound_molecule_e": -0.05, "binding_energy_eV": {"r²SCAN+rVV10": -0.48, "rev-vdW-DF2": -0.37, "optB88-vdW": -0.5, "spread": "0.13 eV (27%)"}, "vibrations": "calculated", "desorption": {"log10_rate_constant_per_second": {"r²SCAN+rVV10": [12.6, "at once", "at once"], "rev-vdW-DF2": ["at once", "at once", "at once"], "optB88-vdW": [12.4, "at once", "at once"]}}}, "fastest_reaction_by_r²SCAN+rVV10_at_400_C": {"equation": "MoO₂Cl₂ → MoO₂Cl* + Cl*", "doubts": ["Some of these results are doubtful; see the notes after them."], "sort": "scission of its Mo–Cl bond", "lengths_at_its_top_Å": {"Mo–Cl, parting": 3.35}, "bader_charge_of_the_gas's_atoms_at_its_end_e": -0.27, "barrier_eV": {"r²SCAN+rVV10": 0.95, "rev-vdW-DF2": 1.01, "optB88-vdW": 1.07, "spread": "0.12 eV (13%)"}, "reaction_energy_eV": {"r²SCAN+rVV10": -0.41, "rev-vdW-DF2": -0.13, "optB88-vdW": -0.16, "spread": "0.28 eV (68%)"}, "vibrations": "calculated", "log10_prefactor_per_second_at_400_C": 12.1, "notes_on_the_results": {"doubts": ["By r²SCAN+rVV10 at 400 °C its product mostly falls back, so its rate rests on the assumed further step, and would be higher if that is quicker, as when its parts move apart on the metal or one of them desorbs.", "A path with a saddle 0.49 eV lower was passed over, for its poorer product or its other stages.", "Its reaction energy is that of a lower form of the product, to which no way was calculated."]}}, "log10_rate_of_the_fastest_reaction_per_site_per_second": {"r²SCAN+rVV10": [-10.1, -10.8, -11.1], "rev-vdW-DF2": [-12.8, -12.9, -12.8], "optB88-vdW": [-12.6, -12.7, -12.7], "spread": [2.7, 2.1, 1.7]}, "other_reactions": [{"equation": "MoO₂Cl₂ → MoOCl₂* + O*", "doubts": ["Some of these results are doubtful; see the notes after them."], "r²SCAN+rVV10": {"reaction_energy_eV": 0.27}, "notes_on_the_results": {"doubts": ["At 400 °C its product mostly falls back.", "Its reaction energy is that of a lower form of the product, to which no way was calculated."]}}]}, "HfO₂": {"cell": "1.19 nm², 105 atoms before the gas, 1×1 k-points and 540 eV", "doubts": ["Some of these results are doubtful; see the notes after them."], "whole_molecule": {"held_by": "2 bonds between its Mo and the face's O, 1 bond between its O and the face's Hf, 1 hydrogen bond between its Cl and the face's H and 1 hydrogen bond between its O and the face's H", "shortest_distances_Å": {"its Mo to the face's O": 2.07, "its O to the face's Hf": 2.21, "its Cl to the face's H": 2.14}, "its_most_stretched_bond": "Mo–Cl, by 9%", "bader_charge_of_the_bound_molecule_e": -0.22, "binding_energy_eV": {"r²SCAN+rVV10": -1.92, "rev-vdW-DF2": -1.5, "optB88-vdW": -1.7, "HSE06-D3(BJ)": -1.88, "ωB97M-V": -1.86, "spread": "0.42 eV (22%)"}, "vibrations": "calculated", "desorption": {"log10_prefactor_per_second_at_400_C": 18.1, "log10_rate_constant_per_second": {"r²SCAN+rVV10": [0.8, 4.7, 7.1], "rev-vdW-DF2": [4.8, 7.8, 9.7], "optB88-vdW": [3.0, 6.4, 8.5], "HSE06-D3(BJ)": [1.3, 5.0, 7.4], "ωB97M-V": [1.4, 5.1, 7.5], "spread": [4.0, 3.1, 2.6]}}}, "fastest_reaction_by_r²SCAN+rVV10_at_400_C": {"equation": "O–H* + MoO₂Cl₂ → O–MoO₂Cl* + HCl", "doubts": ["Some of these results are doubtful; see the notes after them."], "sort": "exchange of its Cl with the face's O–H", "lengths_at_its_top_Å": {"O–H, parting": 1.37, "H–Cl, forming": 1.44, "Mo–O, forming": 1.89}, "barrier_eV": {"r²SCAN+rVV10": 0.59, "rev-vdW-DF2": 0.48, "optB88-vdW": 0.54, "HSE06-D3(BJ)": 0.46, "ωB97M-V": 0.71, "spread": "0.25 eV (42%)"}, "reaction_energy_with_the_by_product_in_the_gas_eV": {"r²SCAN+rVV10": -1.02, "rev-vdW-DF2": -0.77, "optB88-vdW": -0.89, "HSE06-D3(BJ)": -1.1, "ωB97M-V": -1.01, "spread": "0.33 eV (32%)"}, "the_same_with_the_product_settled_to_a_lower_form_which_the_rates_do_not_use_eV": {"r²SCAN+rVV10": -1.22, "rev-vdW-DF2": -0.93, "optB88-vdW": -1.05, "HSE06-D3(BJ)": -1.31, "ωB97M-V": -1.21, "spread": "0.38 eV (31%)"}, "desorption_barrier_of_the_by_product_eV": {"r²SCAN+rVV10": 0.36, "rev-vdW-DF2": 0.33, "optB88-vdW": 0.36, "HSE06-D3(BJ)": 0.38, "ωB97M-V": 0.28, "spread": "0.10 eV (28%)"}, "vibrations": "calculated", "log10_prefactor_per_second_at_400_C": 12.4, "notes_on_the_results": {"doubts": ["An approximate top stands in for its transition state, so its rate is rough.", "Its top is a saddle that a separate search of ours found, and wasn't converged again here."]}}, "log10_rate_of_the_fastest_reaction_per_site_per_second": {"r²SCAN+rVV10": [4.2, 4.2, 4.1], "rev-vdW-DF2": [4.2, 4.2, 4.0], "optB88-vdW": [4.2, 4.2, 4.1], "HSE06-D3(BJ)": [4.2, 4.2, 4.1], "ωB97M-V": [4.2, 4.2, 4.1], "spread": [0.0, 0.0, 0.1]}, "other_reactions": [{"equation": "MoO₂Cl₂ → MoO₂Cl* + Cl*", "doubts": ["Some of these results are doubtful; see the notes after them."], "r²SCAN+rVV10": {"reaction_energy_eV": -1.87}, "notes_on_the_results": {"doubts": ["At 400 °C its product mostly falls back.", "One of its bonds parts where no saddle was located, so its saddle is that of another stage.", "Its saddle is very loose, or another motion's."]}}, {"equation": "O–H* + MoO₂Cl₂ → O–MoOCl₂(OH)*", "doubts": ["Some of these results are doubtful; see the notes after them."], "r²SCAN+rVV10": {"reaction_energy_eV": -1.96}, "notes_on_the_results": {"doubts": ["At 400 °C its product mostly falls back.", "Its reaction energy is that of a lower form of the product, to which no way was calculated."]}}], "notes_on_the_results": {"doubts": ["D3's coefficients for Mo switch near these structures, by a step of about 0.09 eV for each such atom, so HSE06-D3(BJ)'s values are less sure."]}}}, "inhibitor_on_the_clean_surfaces": {"H-covered Ru": {"cell": "1.01 nm², 80 atoms before the gas, 3×3 k-points and 510 eV", "doubts": ["A ligand's leaving with one of the face's H wasn't among the sorts that were searched, and its top might be lower."], "whole_molecule": {"held_by": "no bond or hydrogen bond, going by distances", "shortest_distances_Å": {"its H to the face's Ru": 2.95}, "bader_charge_of_the_bound_molecule_e": 0.04, "binding_energy_eV": {"r²SCAN+rVV10": -0.71, "rev-vdW-DF2": -0.61, "optB88-vdW": -0.77, "spread": "0.16 eV (23%)"}, "vibrations": "calculated", "desorption": {"log10_prefactor_per_second_at_400_C": 16.6, "log10_rate_constant_per_second": {"r²SCAN+rVV10": [11.0, 12.3, 13.0], "rev-vdW-DF2": [11.9, 13.0, "at once"], "optB88-vdW": [10.4, 11.8, 12.6], "spread": [1.5, 1.2, null]}}}, "fastest_reaction_by_r²SCAN+rVV10_at_400_C": {"equation": "SiMe₃(NMe₂) → C₅H₁₄NSi* + H*, by C–H scission", "doubts": ["Some of these results are doubtful; see the notes after them."], "sort": "scission of one of its C–H bonds", "lengths_at_its_top_Å": {"C–H, parting": 2.31}, "bader_charge_of_the_gas's_atoms_at_its_end_e": 0.4, "barrier_eV": {"r²SCAN+rVV10": 1.38, "rev-vdW-DF2": 1.33, "optB88-vdW": 1.41, "spread": "0.08 eV (6%)"}, "top_eV": {"r²SCAN+rVV10": 0.67, "rev-vdW-DF2": 0.72, "optB88-vdW": 0.64, "spread": "0.08 eV (12%)"}, "reaction_energy_eV": {"r²SCAN+rVV10": 0.39, "rev-vdW-DF2": 0.46, "optB88-vdW": 0.39, "spread": "0.07 eV (18%)"}, "vibrations": "calculated", "log10_prefactor_per_second_at_400_C": 12.1, "notes_on_the_results": {"doubts": ["By r²SCAN+rVV10 at 400 °C its H could return within a second, so its rate holds only if that H is carried off.", "Its saddle is very loose, or another motion's."]}}, "log10_rate_of_the_fastest_reaction_per_site_per_second": {"r²SCAN+rVV10": [-6.1, -4.6, -3.6], "rev-vdW-DF2": [-6.5, -5.0, -3.9], "optB88-vdW": [-5.7, -4.4, -3.4], "spread": [0.8, 0.6, 0.5]}, "other_reactions": [{"equation": "SiMe₃(NMe₂) → SiMe₃* + NMe₂*", "r²SCAN+rVV10": {"top_eV": 1.65, "reaction_energy_eV": 0.7}, "notes_on_the_results": {"doubts": ["At 400 °C its product mostly falls back."]}}]}, "HfO₂": {"cell": "1.19 nm², 105 atoms before the gas, 1×1 k-points and 540 eV", "whole_molecule": {"held_by": "1 bond between its N and the face's Hf", "shortest_distances_Å": {"its N to the face's Hf": 2.73}, "its_most_stretched_bond": "Si–N, by 4%", "bader_charge_of_the_bound_molecule_e": 0.02, "binding_energy_eV": {"r²SCAN+rVV10": -1.17, "rev-vdW-DF2": -0.89, "optB88-vdW": -1.18, "HSE06-D3(BJ)": -1.27, "ωB97M-V": -1.31, "spread": "0.42 eV (36%)"}, "vibrations": "calculated", "desorption": {"log10_prefactor_per_second_at_400_C": 19.1, "log10_rate_constant_per_second": {"r²SCAN+rVV10": [9.3, 11.5, 12.9], "rev-vdW-DF2": [12.1, "at once", "at once"], "optB88-vdW": [9.3, 11.5, 12.8], "HSE06-D3(BJ)": [8.4, 10.8, 12.3], "ωB97M-V": [8.0, 10.5, 12.0], "spread": [4.1, null, null]}}}, "fastest_reaction_by_r²SCAN+rVV10_at_400_C": {"equation": "O–H* + SiMe₃(NMe₂) → O–SiMe₃* + HNMe₂", "sort": "exchange of its NMe₂ with the face's O–H", "lengths_at_its_top_Å": {"O–H, parting": 1.67, "H–N, forming": 1.04, "Si–O, forming": 1.85}, "barrier_eV": {"r²SCAN+rVV10": 0.76, "rev-vdW-DF2": 0.59, "optB88-vdW": 0.73, "HSE06-D3(BJ)": 0.84, "ωB97M-V": 0.98, "spread": "0.39 eV (51%)"}, "top_eV": {"r²SCAN+rVV10": -0.41, "rev-vdW-DF2": -0.29, "optB88-vdW": -0.45, "HSE06-D3(BJ)": -0.43, "ωB97M-V": -0.33, "spread": "0.16 eV (39%)"}, "reaction_energy_with_the_by_product_in_the_gas_eV": {"r²SCAN+rVV10": -0.96, "rev-vdW-DF2": -0.85, "optB88-vdW": -0.94, "HSE06-D3(BJ)": -1.02, "ωB97M-V": -0.95, "spread": "0.17 eV (18%)"}, "desorption_barrier_of_the_by_product_eV": {"r²SCAN+rVV10": 0.95, "rev-vdW-DF2": 0.84, "optB88-vdW": 1.01, "HSE06-D3(BJ)": 0.97, "ωB97M-V": 0.93, "spread": "0.17 eV (18%)"}, "vibrations": "calculated", "log10_prefactor_per_second_at_400_C": 11.7}, "log10_rate_of_the_fastest_reaction_per_site_per_second": {"r²SCAN+rVV10": [0.4, -0.3, -0.6], "rev-vdW-DF2": [-0.8, -1.1, -1.4], "optB88-vdW": [0.7, 0.0, -0.4], "HSE06-D3(BJ)": [0.5, -0.1, -0.5], "ωB97M-V": [-0.4, -0.9, -1.1], "spread": [1.5, 1.1, 1.0]}, "other_reactions": [{"equation": "SiMe₃(NMe₂) → SiMe₃* + NMe₂*, with further changes of bonds", "doubts": ["Some of these results are doubtful; see the notes after them."], "r²SCAN+rVV10": {"top_eV": 0.26, "reaction_energy_eV": -1.41}, "notes_on_the_results": {"doubts": ["Bonds other than its own changed too, and the energies include that.", "Its reaction energy is that of a lower form of the product, to which no way was calculated."]}}]}}, "inhibitor_layers": {"H-covered Ru": {"no_layer": "No layer was built, since by r²SCAN+rVV10 the whole molecule leaves within a second even at 100 °C, and no reaction that was found would leave a lasting product within an hour at 1 kPa and up to 400 °C."}, "HfO₂": {"height_Å": 3.5, "bonds_to_the_face": {"Si–O": {"for_each_molecule": 1.0, "mean_Å": 1.66}}, "share_of_the_face_hidden_from_above": 0.76, "widest_opening_from_above_Å": 3.5, "widest_opening_with_one_missing_Å": 5.1, "face's_protons_left_in_the_cell": {"O–H": 5}, "energy_of_adding_the_first_eV": {"r²SCAN+rVV10": -1.02, "rev-vdW-DF2": -0.89, "optB88-vdW": -1.01, "HSE06-D3(BJ)": -1.08, "ωB97M-V": -1.03, "spread": "0.19 eV (19%)"}, "loss_by_heat": {"equation": "C₃H₉OSi* + H* → C₃H₁₀OSi", "top_eV": {"r²SCAN+rVV10": 0.8, "rev-vdW-DF2": 0.73, "optB88-vdW": 0.74, "HSE06-D3(BJ)": 0.8, "ωB97M-V": 0.88, "spread": "0.15 eV (19%)"}, "note": "In r²SCAN+rVV10 its top is crossed far faster than this, and the rate is set by the escape of what leaves.", "reaction_energy_with_the_by_product_adsorbed_eV": {"r²SCAN+rVV10": 0.79, "rev-vdW-DF2": 0.72, "optB88-vdW": 0.72, "HSE06-D3(BJ)": 0.78, "ωB97M-V": 0.82, "spread": "0.10 eV (13%)"}, "reaction_energy_with_the_by_product_in_the_gas_eV": {"r²SCAN+rVV10": 2.28, "rev-vdW-DF2": 2.02, "optB88-vdW": 2.25, "HSE06-D3(BJ)": 2.31, "ωB97M-V": 2.36, "spread": "0.34 eV (15%)"}, "vibrations": "calculated", "log10_rate_per_molecule_per_second": {"r²SCAN+rVV10": [-2.8, 1.8, 4.7], "rev-vdW-DF2": [-0.3, 3.8, 6.3], "optB88-vdW": [2.0, 4.9], "HSE06-D3(BJ)": [-3.1, 1.6, 4.5], "ωB97M-V": [-3.6, 1.2, 4.2]}}, "loss_by_H₂": {"equation": "C₃H₉OSi* + H₂ → C₃H₁₀OSi + H*", "top_eV": {"r²SCAN+rVV10": 1.52, "rev-vdW-DF2": 1.53, "optB88-vdW": 1.58, "HSE06-D3(BJ)": 1.52, "ωB97M-V": 1.61, "spread": "0.09 eV (6%)"}, "reaction_energy_with_the_by_product_in_the_gas_eV": {"r²SCAN+rVV10": 2.01, "rev-vdW-DF2": 1.93, "optB88-vdW": 2.15, "HSE06-D3(BJ)": 1.98, "ωB97M-V": 1.98, "spread": "0.22 eV (11%)"}, "vibrations": "calculated", "log10_rate_per_molecule_per_second": {"r²SCAN+rVV10": [-12.2, -8.9, -6.7], "rev-vdW-DF2": [-12.3, -8.9, -6.8], "optB88-vdW": [-12.9, -9.3, -7.1], "HSE06-D3(BJ)": [-12.2, -8.8, -6.7], "ωB97M-V": [-13.1, -9.6, -7.3], "spread": [0.9, 0.8, 0.6]}}}}, "precursor_on_a_full_layer": {"HfO₂": {"note": "These take the layer as given, though r²SCAN+rVV10 doesn't show it to stay at 400 or 550 °C.", "cell": "1.19 nm², with 141 atoms in the slab and its layer, 1×1 k-points and a cutoff of 540 eV", "not_searched": ["The clean face's reaction O–H* + MoO₂Cl₂ → O–MoOCl₂(OH)* wasn't searched here."], "whole_molecule": {"held_by": "bonding of its Mo to the face's O and hydrogen bonding of its O to the face's H", "shortest_distances_Å": {"its O to the face's H": 1.75, "its Mo to the face's O": 2.07}, "height_of_its_Mo_above_the_undisturbed_layer's_highest_heavy_atom_Å": -3.2, "bader_charge_of_the_bound_molecule_e": -0.25, "binding_energy_eV": {"r²SCAN+rVV10": -1.19, "rev-vdW-DF2": -0.83, "optB88-vdW": -1.09, "HSE06-D3(BJ)": -1.43, "spread": "0.60 eV (50%)"}, "vibrations": "estimated", "desorption": {"log10_prefactor_per_second_at_400_C": 17.8, "log10_rate_constant_per_second": {"r²SCAN+rVV10": [6.8, 9.2, 10.8], "rev-vdW-DF2": [10.3, 12.0, 13.0], "optB88-vdW": [7.7, 10.0, 11.4], "HSE06-D3(BJ)": [4.5, 7.5, 9.4], "spread": [5.8, 4.5, 3.6]}}}, "fastest_reaction_by_r²SCAN+rVV10_at_400_C": {"equation": "O–H* + MoO₂Cl₂ → O–MoO₂Cl* + HCl", "doubts": ["Some of these results are doubtful; see the notes after them."], "sort": "exchange of its Cl with the face's O–H", "lengths_at_its_top_Å": {"O–H, parting": 2.22, "H–Cl, forming": 1.3, "Mo–O, forming": 1.89}, "barrier_eV": {"r²SCAN+rVV10": 0.88, "rev-vdW-DF2": 0.82, "optB88-vdW": 0.8, "HSE06-D3(BJ)": 0.85, "spread": "0.08 eV (9%)"}, "top_eV": {"r²SCAN+rVV10": -0.32, "rev-vdW-DF2": -0.01, "optB88-vdW": -0.29, "HSE06-D3(BJ)": -0.58, "spread": "0.57 eV (178%)"}, "reaction_energy_with_the_by_product_in_the_gas_eV": {"r²SCAN+rVV10": -0.33, "rev-vdW-DF2": -0.16, "optB88-vdW": -0.36, "HSE06-D3(BJ)": -0.64, "spread": "0.48 eV (145%)"}, "vibrations": "calculated and from the clean face and estimated", "log10_prefactor_per_second_at_400_C": 13.2, "notes_on_the_results": {"doubts": ["Its saddle wasn't followed down to the reactants and the products.", "In the learned potential its products didn't keep the equation's bonds while they lay together on the surface, so only their energy apart is given.", "Other bonds changed too, or an inhibitor was pushed up, and the energies include that."]}}, "log10_rate_of_the_fastest_reaction_per_site_per_second": {"r²SCAN+rVV10": [2.2, 1.5, 1.2], "rev-vdW-DF2": [-0.8, -0.8, -0.7], "optB88-vdW": [1.9, 1.3, 1.0], "HSE06-D3(BJ)": [4.0, 3.4, 2.7], "spread": [4.8, 4.2, 3.4]}, "other_reactions": [{"equation": "MoO₂Cl₂ → MoO₂Cl* + Cl*", "doubts": ["Some of these results are doubtful; see the notes after them."], "r²SCAN+rVV10": {"top_eV": 0.03}, "notes_on_the_results": {"doubts": ["At 400 °C its product mostly falls back.", "Other bonds changed too, or an inhibitor was pushed up, and the energies include that."]}}, {"equation": "O–[C₃H₉Si]* + MoO₂Cl₂ → O–MoOCl₂(O[C₃H₉Si])*, where the inhibitor's group is in square brackets", "doubts": ["Some of these results are doubtful; see the notes after them."], "r²SCAN+rVV10": {"top_eV": 0.26}, "notes_on_the_results": {"doubts": ["At 400 °C its product mostly falls back.", "Its saddle wasn't followed down to the reactants and the products."]}}]}}, "precursor_on_a_layer_with_one_molecule_missing": {"HfO₂": {"note": "These take the layer as given, though r²SCAN+rVV10 doesn't show it to stay at 400 or 550 °C.", "cell": "1.19 nm², with 129 atoms in the slab and its layer, 1×1 k-points and a cutoff of 540 eV", "doubts": ["Some of these results are doubtful; see the notes after them."], "not_searched": ["The clean face's reaction O–H* + MoO₂Cl₂ → O–MoOCl₂(OH)* wasn't searched here."], "whole_molecule": {"held_by": "bonding of its Mo to the face's O, bonding of its O to the face's Hf and hydrogen bonding of its Cl to the face's H", "shortest_distances_Å": {"its Mo to the face's O": 2.08, "its O to the face's Hf": 2.37}, "height_of_its_Mo_above_the_undisturbed_layer's_highest_heavy_atom_Å": -3.4, "bader_charge_of_the_bound_molecule_e": -0.22, "binding_energy_eV": {"r²SCAN+rVV10": -1.61, "rev-vdW-DF2": -1.21, "optB88-vdW": -1.47, "HSE06-D3(BJ)": -1.74, "spread": "0.53 eV (33%)"}, "vibrations": "estimated", "desorption": {"log10_prefactor_per_second_at_400_C": 18.7, "log10_rate_constant_per_second": {"r²SCAN+rVV10": [3.4, 6.8, 9.0], "rev-vdW-DF2": [7.2, 9.8, 11.4], "optB88-vdW": [4.7, 7.8, 9.8], "HSE06-D3(BJ)": [2.1, 5.8, 8.1], "spread": [5.1, 4.0, 3.3]}}}, "fastest_reaction_by_r²SCAN+rVV10_at_400_C": {"equation": "O–H* + MoO₂Cl₂ → O–MoO₂Cl* + HCl", "sort": "exchange of its Cl with the face's O–H", "lengths_at_its_top_Å": {"O–H, parting": 1.11, "H–Cl, forming": 1.7, "Mo–O, forming": 1.92}, "barrier_eV": {"r²SCAN+rVV10": 0.75, "rev-vdW-DF2": 0.68, "optB88-vdW": 0.69, "HSE06-D3(BJ)": 0.73, "spread": "0.07 eV (9%)"}, "top_eV": {"r²SCAN+rVV10": -0.85, "rev-vdW-DF2": -0.54, "optB88-vdW": -0.78, "HSE06-D3(BJ)": -1.02, "spread": "0.48 eV (56%)"}, "reaction_energy_with_the_by_product_in_the_gas_eV": {"r²SCAN+rVV10": -0.74, "rev-vdW-DF2": -0.57, "optB88-vdW": -0.72, "HSE06-D3(BJ)": -0.94, "spread": "0.37 eV (50%)"}, "desorption_barrier_of_the_by_product_eV": {"r²SCAN+rVV10": 0.41, "rev-vdW-DF2": 0.37, "optB88-vdW": 0.47, "HSE06-D3(BJ)": 0.44, "spread": "0.10 eV (24%)"}, "vibrations": "calculated and from the clean face and estimated", "log10_prefactor_per_second_at_400_C": 13.2}, "log10_rate_of_the_fastest_reaction_per_site_per_second": {"r²SCAN+rVV10": [4.2, 4.1, 3.6], "rev-vdW-DF2": [3.6, 2.5, 1.8], "optB88-vdW": [4.2, 3.9, 3.2], "HSE06-D3(BJ)": [4.2, 4.2, 4.0], "spread": [0.6, 1.7, 2.2]}, "other_reactions": [{"equation": "MoO₂Cl₂ → MoO₂Cl* + Cl*", "doubts": ["Some of these results are doubtful; see the notes after them."], "notes_on_the_results": {"doubts": ["Its top is a constrained structure, and no saddle.", "At 400 °C its product mostly falls back.", "No top was located before its product, and none is given. A constrained structure beyond that product stands in for one in its rates, which would be about the same without it.", "Other bonds changed too, or an inhibitor was pushed up, and the energies include that."]}}, {"equation": "O–[C₃H₉Si]* + MoO₂Cl₂ → O–MoOCl₂(O[C₃H₉Si])*, where the inhibitor's group is in square brackets", "r²SCAN+rVV10": {"top_eV": 0.53, "reaction_energy_eV": -1.46}}], "notes_on_the_results": {"doubts": ["D3's coefficients for Mo switch near these structures, by a step of about 0.12 eV for each such atom, so HSE06-D3(BJ)'s values are less sure."]}}}, "comparison": {"about": "These are calculated steps on ideal slabs, and no forecast of whether or where a film grows, even where the methods agree. A rule that we built on such steps called 22 of 50 published cases of selective deposition rightly (44%), where always saying “no selectivity” gets 25. What follows comes from the same states as the rates above. The precursor's uptake is how often an empty site gains it for at least a second. Where the bound molecule stays that long, every collision is assumed to count, less any that a calculated saddle before that state turns back. Otherwise it's the collisions times the chance of its likeliest reaction that leaves its central atom there. It has a range where a product can fall back or carry that atom off, or where the whole molecule, if it ignored its neighbours, would fill most sites but leaves within a second, as the further step that uses that state up takes a second or no time. Where r²SCAN+rVV10 has a by-product leave within that second, its calculated exit is the further step, and gives no range. By our own criterion the inhibitor stays where a lone molecule takes the layer's form within 100 s at 100 Pa, and then can't return to the gas within a second. A form that loses an H to a metal, or an acidic one to a bare metallic nitride's N or a metal's adsorbed O (whose hop to the metal is assumed), stays instead unless it's over 0.2 eV uphill in free energy, with that H adsorbed or gone as H₂ at 0.1 Pa, and always where we lack the H's energy. The layer is then taken to be complete, unless heat removes one of its molecules, or takes one over the top of a scission on a metal (other than a β hydrogen's), within a second, which may only thin it, and the precursor then has no rate. Nor has it where a form that wouldn't last crosses such a top, or loses one of two fragments other than H, sooner than it returns to the gas. Otherwise, where no form stays the surface is taken to be clean, though a few molecules may still break there, and where only another form does, whose layer wasn't calculated, the precursor has no rate. A layer is full by our own cut-off on what a further molecule gains, and a missing molecule's site is as it was before the inhibitor came. Further bonds, cross-links and reactions of a molecule's leftover ligands are left out, and only a few sorts of loss were searched. A form that has given off a by-product is assumed not to return, though on a hydroxylated oxide it might, by taking a neighbouring OH's proton.", "the_inhibitor's_fate": {"H-covered Ru": {"r²SCAN+rVV10": ["doesn't stay", "doesn't stay", "doesn't stay"], "rev-vdW-DF2": ["doesn't stay", "doesn't stay", "doesn't stay"], "optB88-vdW": ["doesn't stay", "doesn't stay", "doesn't stay"]}, "HfO₂": {"r²SCAN+rVV10": ["stays", "thins or decomposes", "thins or decomposes"], "rev-vdW-DF2": ["stays", "thins or decomposes", "thins or decomposes"], "optB88-vdW": ["stays", "thins or decomposes", "thins or decomposes"], "HSE06-D3(BJ)": ["stays", "thins or decomposes", "thins or decomposes"], "ωB97M-V": ["stays", "thins or decomposes", "thins or decomposes"]}}, "log10_of_the_precursor's_uptake_on_H-covered Ru_over_that_on_HfO₂": {"without the inhibitor": {"r²SCAN+rVV10": ["-14.4 to -9.6", "-14.9 to -8.3", "-15.2 to -7.5"], "rev-vdW-DF2": ["-17.0 to -11.3", "-17.0 to -9.6", "-16.8 to -8.4"], "optB88-vdW": ["-16.8 to -10.6", "-16.9 to -9.1", "-16.8 to -8.1"], "spread": [2.6, 2.1, 1.6]}}, "at_400_C": {"the inhibitor": "By r²SCAN+rVV10, on H-covered Ru the inhibitor doesn't stay, and on HfO₂ it thins or decomposes. On HfO₂ heat removes a better-held molecule of the layer in about 10^-2 s (C₃H₉OSi* + H* → C₃H₁₀OSi, +2.3 eV). What that leaves can differ from the calculated gap.", "without the inhibitor": "By r²SCAN+rVV10, on H-covered Ru the precursor is taken up by reacting (MoO₂Cl₂ → MoO₂Cl* + Cl*), at under 10^-10 s⁻¹, or at about 10^-4 s⁻¹ if that product, which can fall back, is used up at once. On H-covered Ru that reaction may have an easier way than the one that is given, so the rate may be too low. On H-covered Ru every H is taken to stay, but some may leave as H₂ at this temperature, and the uptake at the freed atoms, which is left out, could be far faster and so overturn any lead of the other face's. On HfO₂ the precursor is taken up by reacting (O–H* + MoO₂Cl₂ → O–MoO₂Cl* + HCl), at very roughly 10^4 s⁻¹. On HfO₂ the top is approximate, so the rate is rough. Its calculated uptake is at least tenfold faster on HfO₂ by all 3 methods."}}}